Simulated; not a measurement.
{"subject": "A step of wet etching: the Si–C bond of Si(OH)₂–CH₂ in the ring Si(OH)₂CH₂(SiH₂CH₂)₂, attacked in water by HF₂⁻, with 3 further water molecules", "context": "The cluster is a free molecule that stands for one site of SiC or SiCO, with no lattice to hold it. The etchant is met in buffered and dilute HF. Clusters and etchants are crossed systematically, so this needn't be a workable etch, and one step's rate isn't a film's etch rate.", "cluster_smiles": "O[Si:1]1(O)C[SiH2]C[SiH2][CH2:2]1", "etchant_smiles": "[F-:3].F", "numbered_atoms": "1 is the centre, 2 leaves it, and 3 or an atom like it attacks. Protons on N, O, S and halogens are free to move, so the names are of the starting forms.", "total_charge": -1, "method": {"search": "A learned potential (OrbMol-v2), with a correction for the solvent that we fitted to DFT, searched at random for the complexes, intermediates and saddles, with protons passing directly or by way of the other molecules. It kept only paths on which the named etchant breaks the named bond, though a water may bind the centre too, and which leave the cluster's other bonds whole. So an attack by another of the molecules, on another bond or on a capping group may be faster. Most of that search ran on a quicker network that we taught to copy the potential, which then refined the lowest. All structures are closed shells, so no path by way of radicals, or of the solid's own electrons and holes, was searched.", "structures_and_vibrations": "B3LYP-D4 in PySCF, in a C-PCM continuum of water with SMD's radii (but at least 2 Å for metals), then converged the lowest candidates, followed each saddle downhill to both its ends by relaxations in short steps, and gave the vibrations, by differences of its forces. Its basis is def2-SVP on H to F, and def2-TZVP on heavier atoms without the main groups' f functions, with diffuse functions on N, chalcogens and halogens. Every structure, vibration and energy here is from DFT or beyond. ", "energies": "Final energies are single points by PySCF, in the def2-TZVPD basis with density fitting, in SMD's continuum of water at 25 °C, with SMD18's radii for Br and I and at least 2 Å for each metal. Elements past Kr have def2's scalar-relativistic core potentials, and there is no other relativity, no spin–orbit coupling and no counterpoise correction. The second continuum is C-PCM, with 1.2 times the van der Waals radii (1.32 Å for H, and at least 2.4 Å for metals) and no surface tensions. The values in a vacuum are on the same structures. There most ions with two or more negative charges don't bind their last electrons, which only the basis holds in. CCSD(T) is a composite estimate of its basis limit in a vacuum, with ωB97M-V's solvation energy added: Hartree–Fock in quadruple zeta, MP2's correlation extrapolated from triple and quadruple zeta (both by PySCF), and Psi4's DLPNO-CCSD(T) less its local MP2 in triple zeta, with its normal cut-offs, but for a tight one on pairs and looser ones on triples. The bases are jun-cc-pV(n+d)Z for H, B to F and Al to Cl, cc-pwCVnZ for the d block, and aug-cc-pwCVnZ less its highest diffuse shell for the heavier p block, with core potentials from Cu on. The d block's outer cores and the heavier p block's d shells are correlated, and other cores are frozen. On 14 small reactions of ours, the local approximation was 0.014 eV (0.6% of their mean size) from canonical CCSD(T) on average, and at most 0.04 eV (3%), and bound every complex a little too weakly.", "charges_and_bond_orders": "Charges, Wiberg's bond orders (both in intrinsic atomic orbitals) and frontier levels are ωB97M-V's in SMD. Atoms are numbered by their lines in that point's own structure, and angles are in degrees.", "free_energies": "A free energy adds to each method's energy the zero-point and thermal terms of a rigid rotor and harmonic oscillator, with Grimme's free-rotor entropy for soft modes, at 1 mol/L. Each state is the lowest arrangement that was found for it, with no symmetry number or entropy of conformers, so values are for one bond. Changes of conformer and of hydrogen bonds, the moves of protons away from an intermediate's centre or within the reactants' and products' complexes, and a metal's uptake of water are all taken to be fast.", "barriers_and_rates": "The barrier is the largest rise in free energy along the path, from the separate reactants, their complex, or any intermediate that is reached before that rise's top. B3LYP-D4, with estimated thermal terms, judges which minima off the path are so reached. But where such a minimum seemed deep enough to raise the barrier, and its way in lay within about 30 kJ/mol of that top, ωB97M-V at 25 °C settles it for all methods. Every method's barrier is along the path that is lowest by ωB97M-V, which needn't be its own lowest. Rates are Eyring's, with no tunnelling or recrossing. The continuum is that of pure water at 25 °C at every temperature, which is a rough stand-in for a hot or concentrated bath, and its own entropy is counted in the energy. Bringing molecules together costs a gas's entropy here, so a barrier from the separate reactants probably grows too fast with temperature, by roughly 15 kJ/mol in 100 K, and these rates give no reliable activation energy."}, "known_errors": "These calculations missed their check against measurements, in every method. On 31 measured rates of molecules in water, ωB97M-V's barriers are 13 kJ/mol (17%) off on average, which is over a hundredfold in rate. It orders 49 of 53 clearly different pairs of molecules' rates rightly, but its differences are about as far off as the measured ones are large. Against 19 etch rates of Si, Ge and their compounds, each taken as one site's barrier, it's 27 kJ/mol (30%) off, and orders only 16 of 21 clear pairs rightly, so it doesn't predict selectivities. Its 22 activation energies are 30 kJ/mol (51%) too low on average. No molecule tested an oxidation, fluoride's attack on Si, or any bond of Si or Ge but Si–O, and nothing tested HfO₂, ZrO₂, a low-k film or any III–V compound but AlN. In our own tests, three new searches in place of the one, with an earlier and less thorough way of following them up, moved 102 barriers by 4 kJ/mol (6%) on average, 13 of them by over 10, and by at most 26. Converging and vibrating the structures again in a triple-zeta basis on every atom moved 21 smaller cases' barriers by 1.2 kJ/mol (1.4%) on average, and by at most 4. The forces leave out the grid's response. Adding it, on a finer grid, moved 34 structures' free energies by 0.3 kJ/mol on average (0.4% of a typical barrier), and by at most 3.", "separate_reactants": {"about": "The zero of every level is the cluster alone at 1 mol/L, and the etchant together with its waters at 1 mol/L, each in the continuum. The etchant's waters are arranged as in a further search, for forms with fewer hydrogen bonds, whose softer vibrations lower the free energy. ", "cluster": {"centre": "Si2", "centre's_charge": 1.73, "centre's_neighbours": [{"atoms": "Si2–C8", "group": "CH₂(Si), which leaves", "length_ang": 1.851, "bond_order": 0.81, "charge": -1.12}, {"atoms": "Si2–O1", "group": "OH", "length_ang": 1.662, "bond_order": 0.76, "charge": -0.91, "hydrogen_bonds_accepted": 0, "angle_from_the_leaving_atom": 107}, {"atoms": "Si2–O3", "group": "OH", "length_ang": 1.665, "bond_order": 0.73, "charge": -0.91, "hydrogen_bonds_accepted": 0, "angle_from_the_leaving_atom": 106}, {"atoms": "Si2–C4", "group": "CH₂(Si)", "length_ang": 1.86, "bond_order": 0.78, "charge": -1.14, "angle_from_the_leaving_atom": 112}], "highest_filled_eV": -10.06, "lowest_empty_eV": 0.828}, "etchant_with_its_waters": {"molecules": "HF₂⁻ + 3 H₂O", "highest_filled_eV": -11.33, "imaginary_modes_counted_as_real_per_cm": ["52i"]}}, "mechanism": "associative: the centre takes a new group, and the bond breaks afterwards", "lowest_path_found": [{"point": "the reactants' complex", "molecules": "Si₃C₃H₁₂O₂ + HF₂⁻ + 3 H₂O", "free_energy_at_25_C_kJ_per_mol": {"ωB97M-V": 25.9, "PBE0-D3(BJ)": 21.1, "r²SCAN-D4": 14.4, "LC-ωPBE-D3(BJ)": 30.9, "ωB97M-V in C-PCM": 20.1}, "energy_without_thermal_terms_by_ωB97M-V_kJ_per_mol": -52.2, "centre": "Si2", "centre's_charge": 1.7, "centre's_neighbours": [{"atoms": "Si2–C8", "group": "CH₂(Si), which leaves", "length_ang": 1.858, "bond_order": 0.79, "charge": -1.12}, {"atoms": "Si2–O1", "group": "OH", "length_ang": 1.66, "bond_order": 0.74, "charge": -0.91, "hydrogen_bonds_accepted": 1, "angle_from_the_leaving_atom": 111}, {"atoms": "Si2–O3", "group": "OH", "length_ang": 1.661, "bond_order": 0.76, "charge": -0.89, "hydrogen_bonds_accepted": 1, "angle_from_the_leaving_atom": 107}, {"atoms": "Si2–C4", "group": "CH₂(Si)", "length_ang": 1.857, "bond_order": 0.8, "charge": -1.12, "angle_from_the_leaving_atom": 111}]}, {"point": "saddle 1", "what": "Between the two ends of its descents, Si2–F9 forms.", "unstable_mode_per_cm": "128i", "that_mode_mostly_changes": ["Si2–F9"], "free_energy_at_25_C_kJ_per_mol": {"ωB97M-V": 86.1, "PBE0-D3(BJ)": 90.0, "r²SCAN-D4": 79.3, "LC-ωPBE-D3(BJ)": 95.1, "ωB97M-V in C-PCM": 83.1}, "energy_without_thermal_terms_by_ωB97M-V_kJ_per_mol": 1.7, "centre": "Si2", "centre's_charge": 1.69, "centre's_neighbours": [{"atoms": "Si2–C8", "group": "CH₂(Si), which leaves", "length_ang": 1.864, "bond_order": 0.79, "charge": -1.11}, {"atoms": "Si2–O1", "group": "OH", "length_ang": 1.688, "bond_order": 0.7, "charge": -0.87, "hydrogen_bonds_accepted": 1, "angle_from_the_leaving_atom": 118}, {"atoms": "Si2–O3", "group": "OH", "length_ang": 1.715, "bond_order": 0.65, "charge": -0.89, "hydrogen_bonds_accepted": 1, "angle_from_the_leaving_atom": 99}, {"atoms": "Si2–C4", "group": "CH₂(Si)", "length_ang": 1.866, "bond_order": 0.79, "charge": -1.1, "angle_from_the_leaving_atom": 118}, {"atoms": "Si2–F9", "group": "F", "length_ang": 2.336, "bond_order": 0.16, "charge": -0.73, "hydrogen_bonds_accepted": 1, "angle_from_the_leaving_atom": 81}]}, {"point": "intermediate 1", "what": "an adduct", "molecules": "Si₃C₃H₁₂O₂F⁻ + HF + 3 H₂O", "free_energy_at_25_C_kJ_per_mol": {"ωB97M-V": 64.7, "PBE0-D3(BJ)": 67.9, "r²SCAN-D4": 59.2, "LC-ωPBE-D3(BJ)": 71.5, "ωB97M-V in C-PCM": 58.6}, "energy_without_thermal_terms_by_ωB97M-V_kJ_per_mol": -10.8, "centre": "Si2", "centre's_charge": 1.7, "centre's_neighbours": [{"atoms": "Si2–C8", "group": "CH₂(Si), which leaves", "length_ang": 1.887, "bond_order": 0.77, "charge": -1.1}, {"atoms": "Si2–O1", "group": "OH", "length_ang": 1.712, "bond_order": 0.68, "charge": -0.86, "hydrogen_bonds_accepted": 1, "angle_from_the_leaving_atom": 120}, {"atoms": "Si2–O3", "group": "OH", "length_ang": 1.852, "bond_order": 0.46, "charge": -0.8, "hydrogen_bonds_accepted": 2, "angle_from_the_leaving_atom": 91}, {"atoms": "Si2–C4", "group": "CH₂(Si)", "length_ang": 1.889, "bond_order": 0.76, "charge": -1.1, "angle_from_the_leaving_atom": 121}, {"atoms": "Si2–F9", "group": "F", "length_ang": 1.785, "bond_order": 0.43, "charge": -0.68, "hydrogen_bonds_accepted": 0, "angle_from_the_leaving_atom": 90}]}, {"point": "saddle 2", "what": "Between the two ends of its descents, Si2–C8 breaks, H15 moves from O3 to C8, H29 moves from F10 to O12 and H30 moves from O12 to O3.", "unstable_mode_per_cm": "290i", "that_mode_mostly_changes": ["C8–H15"], "free_energy_at_25_C_kJ_per_mol": {"ωB97M-V": 162.8, "PBE0-D3(BJ)": 160.3, "r²SCAN-D4": 146.9, "LC-ωPBE-D3(BJ)": 183.6, "ωB97M-V in C-PCM": 154.6}, "energy_without_thermal_terms_by_ωB97M-V_kJ_per_mol": 85.5, "centre": "Si2", "centre's_charge": 1.84, "centre's_neighbours": [{"atoms": "Si2–C8", "group": "CH₂(Si), which leaves", "length_ang": 2.811, "bond_order": 0.14, "charge": -1.23}, {"atoms": "Si2–O1", "group": "OH", "length_ang": 1.662, "bond_order": 0.72, "charge": -0.87, "hydrogen_bonds_accepted": 1, "angle_from_the_leaving_atom": 83}, {"atoms": "Si2–O3", "group": "OH", "length_ang": 1.66, "bond_order": 0.72, "charge": -0.91, "hydrogen_bonds_accepted": 1, "angle_from_the_leaving_atom": 71}, {"atoms": "Si2–C4", "group": "CH₂(Si)", "length_ang": 1.849, "bond_order": 0.8, "charge": -1.13, "angle_from_the_leaving_atom": 87}, {"atoms": "Si2–F9", "group": "F", "length_ang": 1.653, "bond_order": 0.57, "charge": -0.59, "hydrogen_bonds_accepted": 1, "angle_from_the_leaving_atom": 169}], "other_changing_bonds": [{"atoms": "O3–H15", "length_ang": 1.022, "bond_order": 0.67}, {"atoms": "C8–H15", "length_ang": 1.859, "bond_order": 0.14}, {"atoms": "F10–H29", "length_ang": 1.044, "bond_order": 0.51}, {"atoms": "O12–H29", "length_ang": 1.352, "bond_order": 0.31}]}, {"point": "the products' complex", "molecules": "Si₃C₃H₁₃O₂F + F⁻ + 3 H₂O", "free_energy_at_25_C_kJ_per_mol": {"ωB97M-V": -67.4, "PBE0-D3(BJ)": -61.8, "r²SCAN-D4": -79.7, "LC-ωPBE-D3(BJ)": -53.7, "ωB97M-V in C-PCM": -72.6}, "energy_without_thermal_terms_by_ωB97M-V_kJ_per_mol": -147.4, "centre": "Si2", "centre's_charge": 1.86, "centre's_neighbours": [{"atoms": "Si2–C8", "group": "CH₃(Si), which leaves", "length_ang": 4.306, "bond_order": 0, "charge": -0.89}, {"atoms": "Si2–O1", "group": "OH", "length_ang": 1.63, "bond_order": 0.8, "charge": -0.94, "hydrogen_bonds_accepted": 0}, {"atoms": "Si2–O3", "group": "OH", "length_ang": 1.624, "bond_order": 0.81, "charge": -0.95, "hydrogen_bonds_accepted": 0}, {"atoms": "Si2–C4", "group": "CH₂(Si)", "length_ang": 1.838, "bond_order": 0.8, "charge": -1.13}, {"atoms": "Si2–F9", "group": "F", "length_ang": 1.64, "bond_order": 0.58, "charge": -0.59, "hydrogen_bonds_accepted": 0}]}], "barrier": {"at_25_C_kJ_per_mol": {"ωB97M-V": 162.8, "PBE0-D3(BJ)": 160.3, "r²SCAN-D4": 146.9, "LC-ωPBE-D3(BJ)": 183.6, "ωB97M-V in C-PCM": 154.6}, "range_over_the_methods_kJ_per_mol": 36.7, "that_range_as_percent_of_ωB97M-V's_barrier": 23, "by_ωB97M-V_it_runs": "from the separate reactants to saddle 2", "its_parts_by_ωB97M-V_kJ_per_mol": {"energy_in_a_vacuum": -28.8, "the_continuum": 114.3, "zero_point_energy": 11.0, "thermal_enthalpy": -8.2, "minus_T_times_entropy": 74.5}, "the_same_rise_by_the_structures'_B3LYP-D4_kJ_per_mol": 179.5}, "rates": [{"celsius": 25, "barrier_by_ωB97M-V_kJ_per_mol": 162.8, "log10_of_the_rate_per_second_with_1_mol_per_L_of_etchant": {"ωB97M-V": -15.7, "PBE0-D3(BJ)": -15.3, "r²SCAN-D4": -12.9, "LC-ωPBE-D3(BJ)": -19.4, "ωB97M-V in C-PCM": -14.3}, "log10_of_the_dilute_rate_constant_from_the_separate_reactants_by_ωB97M-V_L_per_mol_s": -15.7}, {"celsius": 80, "barrier_by_ωB97M-V_kJ_per_mol": 175.9, "log10_of_the_rate_per_second_with_1_mol_per_L_of_etchant": {"ωB97M-V": -13.2, "PBE0-D3(BJ)": -12.8, "r²SCAN-D4": -10.8, "LC-ωPBE-D3(BJ)": -16.2, "ωB97M-V in C-PCM": -11.9}}], "net_reaction": {"about": "That bond's reaction with the neutral reagent, between separate molecules in the continuum with no explicit water, each at 1 mol/L but for water, which is pure. Against eight measured equilibria, ωB97M-V's net reactions are 28 kJ/mol (109%) too favourable for the four in which HF replaces a borate's OH, and 6 (47%) off on average for the rest. Against the NBS tables (Wagman et al., J. Phys. Chem. Ref. Data 11, Suppl. 2, 1982), ωB97M-V in SMD hydrates a lone HF 14 kJ/mol (43%) too weakly, and a water 4 kJ/mol (16%) too strongly, which by itself makes the side with HF too high.", "smiles": "F + O[Si]1(O)C[SiH2]C[SiH2]C1 >> C[SiH2]C[SiH2]C[Si](O)(O)F", "free_energy_at_25_C_kJ_per_mol": {"ωB97M-V": -109.2, "PBE0-D3(BJ)": -102.5, "r²SCAN-D4": -115.4, "LC-ωPBE-D3(BJ)": -101.5, "CCSD(T)": -107.8, "ωB97M-V in C-PCM": -107.3}, "energy_without_thermal_terms_by_ωB97M-V_kJ_per_mol": -145.7}, "other_saddles_or_held_points": {"about": "These are the structures' own B3LYP-D4 energies, with no thermal terms, above the reactants' complex. None is on the paths above.", "list": [{"between": ["the products' complex", "an intermediate with the bond broken and nothing in its place"], "is_a_saddle": true, "energy_kJ_per_mol": 101.2, "changing_bonds_ang": ["Si–F 3.17", "F–H 1.16", "F–H 1.13"]}, {"between": ["the products' complex", "an intermediate with the bond broken and nothing in its place"], "is_a_saddle": false, "energy_kJ_per_mol": 132.3, "changing_bonds_ang": ["Si–F 3.28"]}, {"between": ["the reactants' complex", "an intermediate with the bond broken and nothing in its place"], "is_a_saddle": true, "energy_kJ_per_mol": 181.2, "changing_bonds_ang": ["Si–C 2.18", "C–H 1.16", "F–H 1.62"]}, {"between": ["the reactants' complex", "an intermediate with the bond broken and nothing in its place"], "is_a_saddle": true, "energy_kJ_per_mol": 184.0, "changing_bonds_ang": ["Si–C 2.03", "C–H 1.20", "F–H 1.80", "F–H 1.43"]}, {"between": ["the reactants' complex", "an intermediate with the bond broken and nothing in its place"], "is_a_saddle": true, "energy_kJ_per_mol": 186.7, "changing_bonds_ang": ["O–H 1.06", "Si–C 2.00", "C–H 1.25", "F–H 1.37", "F–H 1.91"]}]}, "starts_in_the_search": 8031, "series": ["Si(OH)₂ in a ring of CH₂ and SiH₂, in which what changes is the ring's size", "Si(OH)₂–CH₂ in the ring Si(OH)₂CH₂(SiH₂CH₂)₂ with each etchant"], "structures_ang": {"the separate cluster": ["O 2.852 -0.506 0.978", "Si 1.213 -0.507 0.707", "O 0.472 -1.653 1.661", "C 0.466 1.160 1.052", "Si -1.339 1.298 0.549", "C -1.546 0.743 -1.230", "Si -0.847 -0.956 -1.606", "C 0.942 -1.050 -1.042", "H 3.183 -0.092 1.790", "H 0.344 -1.451 2.600", "H 1.036 1.920 0.487", "H 0.571 1.407 2.124", "H -1.820 2.698 0.717", "H -2.170 0.443 1.441", "H -1.017 1.473 -1.871", "H -2.613 0.778 -1.512", "H -1.649 -1.994 -0.903", "H -0.940 -1.247 -3.064", "H 1.325 -2.076 -1.182", "H 1.537 -0.388 -1.696"], "the reactants' complex": ["O -0.513 0.873 -0.480", "Si 0.223 -0.468 0.165", "O -0.786 -1.155 1.292", "C 1.828 0.124 0.887", "Si 3.055 0.739 -0.394", "C 3.303 -0.576 -1.708", "Si 1.717 -1.211 -2.484", "C 0.523 -1.754 -1.141", "F -2.933 2.036 2.114", "F -1.773 0.386 3.193", "O -3.249 -1.845 0.212", "O -0.673 3.233 1.048", "O -3.215 0.894 -0.355", "H -1.507 0.862 -0.549", "H -1.105 -0.586 2.038", "H 1.639 0.913 1.635", "H 2.298 -0.725 1.416", "H 4.354 1.082 0.250", "H 2.542 1.987 -1.025", "H 3.808 -1.435 -1.229", "H 3.980 -0.200 -2.494", "H 1.096 -0.133 -3.302", "H 2.009 -2.342 -3.408", "H -0.436 -2.057 -1.595", "H 0.949 -2.649 -0.651", "H -2.348 1.191 2.684", "H -2.376 -1.727 0.654", "H -3.851 -2.135 0.914", "H -1.502 2.943 1.481", "H -0.461 2.469 0.470", "H -3.219 1.325 0.530", "H -3.377 -0.059 -0.168"], "saddle 1": ["O -0.235 1.498 1.386", "Si -0.254 -0.116 0.893", "O 0.941 -0.700 1.976", "C -1.777 -1.077 1.380", "Si -2.053 -2.575 0.292", "C -2.095 -2.046 -1.501", "Si -0.511 -1.213 -2.086", "C 0.586 -0.542 -0.716", "F -1.708 0.956 -0.588", "F 2.131 3.032 -1.426", "O 3.444 0.275 1.514", "O -0.634 2.820 -2.049", "O 2.195 2.610 0.927", "H -0.895 1.966 0.842", "H 2.577 -0.151 1.738", "H -1.688 -1.401 2.432", "H -2.667 -0.435 1.293", "H -0.945 -3.553 0.500", "H -3.312 -3.280 0.669", "H -2.929 -1.333 -1.609", "H -2.312 -2.912 -2.149", "H -0.809 -0.176 -3.107", "H 0.280 -2.258 -2.810", "H 1.388 -1.269 -0.509", "H 1.078 0.368 -1.099", "H 2.181 2.838 -0.403", "H 3.950 0.274 2.341", "H 0.717 -0.640 2.917", "H -1.019 2.082 -1.498", "H 0.316 2.841 -1.832", "H 2.777 1.829 1.131", "H 1.283 2.286 1.153"], "intermediate 1": ["O 2.457 0.243 -0.018", "Si 0.781 0.486 0.235", "O 0.481 -0.336 -1.397", "C -0.200 -0.824 1.178", "Si -1.642 -0.140 2.154", "C -2.558 1.192 1.202", "Si -1.492 2.633 0.647", "C -0.032 2.074 -0.380", "F 1.194 1.291 1.774", "F 1.469 0.574 -3.353", "O 1.115 -3.053 -1.495", "O 3.502 -2.217 -0.480", "O -2.142 -0.434 -2.207", "H 2.978 0.630 0.702", "H 0.680 -1.302 -1.409", "H 0.479 -1.311 1.900", "H -0.579 -1.611 0.507", "H -1.179 0.426 3.452", "H -2.594 -1.238 2.502", "H -2.998 0.727 0.302", "H -3.397 1.570 1.813", "H -2.331 3.593 -0.131", "H -1.030 3.379 1.852", "H 0.718 2.884 -0.338", "H -0.355 1.984 -1.428", "H 1.032 0.174 -2.465", "H 2.003 -2.892 -1.089", "H 0.608 -3.521 -0.815", "H 3.749 -2.580 0.384", "H 3.150 -1.309 -0.288", "H -1.211 -0.380 -1.877", "H -2.657 -0.711 -1.436"], "saddle 2": ["O 1.408 -0.011 -1.322", "Si 0.172 0.759 -0.520", "O -0.029 0.317 1.067", "C -1.298 1.220 -1.542", "Si -3.008 1.082 -0.769", "C -3.681 -0.654 -0.874", "Si -2.659 -1.979 0.001", "C -0.902 -1.838 -0.440", "F 0.935 2.206 -0.284", "F 3.465 -1.508 2.041", "O 4.028 -0.042 -0.310", "O 2.138 0.384 2.675", "O 3.436 2.252 1.144", "H 1.196 -0.936 -1.527", "H -0.424 -0.603 0.866", "H -1.305 0.588 -2.447", "H -1.150 2.260 -1.885", "H -3.913 2.027 -1.487", "H -2.972 1.547 0.647", "H -3.733 -0.919 -1.946", "H -4.718 -0.668 -0.493", "H -2.856 -1.795 1.480", "H -3.387 -3.279 -0.264", "H -0.263 -2.625 0.003", "H -0.779 -1.873 -1.539", "H 2.634 2.526 0.665", "H 3.134 -0.050 -0.718", "H 3.949 -0.665 0.439", "H 2.873 -0.701 2.340", "H 1.298 0.332 2.143", "H 2.629 1.141 2.261", "H 3.780 1.506 0.596"], "the products' complex": ["O -0.135 0.298 -2.397", "Si -0.372 0.399 -0.787", "O -0.043 1.855 -0.147", "C -2.079 -0.125 -0.355", "Si -2.634 0.105 1.425", "C -1.481 -0.690 2.667", "Si -1.462 -2.562 2.762", "C -0.936 -3.394 1.172", "F 0.692 -0.650 -0.112", "F 2.272 2.830 -0.316", "O 2.320 0.859 -3.291", "O 3.446 0.531 -0.747", "O 2.218 3.580 -2.798", "H 0.883 2.262 -0.213", "H 2.315 1.847 -3.271", "H -2.196 -1.187 -0.632", "H -2.777 0.445 -0.994", "H -2.749 1.563 1.706", "H -3.999 -0.471 1.581", "H -1.766 -0.318 3.668", "H -0.453 -0.331 2.481", "H -0.544 -2.983 3.860", "H -2.825 -3.034 3.142", "H 0.062 -3.045 0.864", "H -1.641 -3.172 0.356", "H -0.897 -4.487 1.306", "H 3.048 1.417 -0.523", "H 0.771 0.502 -2.772", "H 2.272 3.365 -1.823", "H 2.843 -0.112 -0.341", "H 2.821 0.626 -2.474", "H 3.024 4.080 -2.996"]}, "run_times": ["search by a learned potential (OrbMol-v2) plus a model of solvation (32 atoms): 617 s on 32 vCPUs (AMD EPYC).", "convergence of saddles, with the descents to their ends, by B3LYP-D4 in C-PCM water, in PySCF, 6 runs (32 atoms): 377 to 2,223 s each on 16 vCPUs (AMD EPYC).", "relaxation of the lowest candidates by B3LYP-D4 in C-PCM water, in PySCF, 3 runs (32 atoms): 462 to 561 s each on 16 vCPUs (AMD EPYC).", "vibrations by B3LYP-D4 in C-PCM water, in PySCF, 5 runs (32 atoms): 644 to 1,066 s each on 32 vCPUs (AMD EPYC, Intel Xeon).", "def2-TZVPD single points in PySCF, in four functionals in SMD water, and in ωB97M-V also in C-PCM and a vacuum, 7 runs (32 atoms): 699 to 859 s each on 8 vCPUs (AMD EPYC, Intel Xeon).", "search by a learned potential (OrbMol-v2) plus a model of solvation, 3 runs (12 to 22 atoms): 227 to 333 s each on 16 vCPUs (AMD EPYC).", "relaxation of the lowest candidates by B3LYP-D4 in C-PCM water, in PySCF, 2 runs (20 to 22 atoms): 223 to 344 s each on 8 vCPUs (Intel Xeon).", "vibrations by B3LYP-D4 in C-PCM water, in PySCF, 2 runs (20 to 22 atoms): 325 to 376 s each on 16 vCPUs (AMD EPYC).", "relaxation of the lowest candidates by B3LYP-D4 in C-PCM water, in PySCF, 2 runs (2 to 12 atoms): 12 to 105 s each on 4 vCPUs (AMD EPYC).", "vibrations by B3LYP-D4 in C-PCM water, in PySCF, 2 runs (2 to 12 atoms): 7 to 189 s each on 4 vCPUs (AMD EPYC).", "search by a learned potential (OrbMol-v2) plus a model of solvation (2 atoms): 11 s on 4 vCPUs (AMD EPYC).", "def2-TZVPD single points in PySCF, in four functionals in SMD water, and in ωB97M-V also in C-PCM and a vacuum, 4 runs (2 to 22 atoms): 11 to 498 s each on 4 vCPUs (AMD EPYC, Intel Xeon)."]}